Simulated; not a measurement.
{"formula": "Lu(OH)2Cl", "space_group": "P2_1/m", "property": "quasiparticle band gap", "method": {"name": "G₀W₀ from r²SCAN with the DFT code's correction for the incomplete basis and the self-energy's off-diagonal terms, without phonons or spin–orbit coupling, but for the values that name the coupling", "program": "The DFT code, with the basis correction and the off-diagonal terms from", "known_error": "In our tests on 3 compounds of Lu, G₀W₀ from r²SCAN with the basis correction and the self-energy's diagonal alone was 0.5 eV (8%) wider than the one measured band gap, of 5.79 eV. It lay from 0 to 0.12 eV below the 2 measured optical gaps, which excitons can lower, and differed from them by 4% in the median. Spin–orbit coupling was included in 2 of those tests. This record also has the off-diagonal terms, which usually narrow the gaps of Lu's oxides. With them and with spin–orbit coupling, in one compound of Lu, G₀W₀ from r²SCAN was 0.1 eV (1%) wider than the one measured band gap, of 5.79 eV."}, "notes": ["For the gap with spin–orbit coupling, each band edge is moved as the coupling moves it in r²SCAN.", "r²SCAN puts lutetium's filled 4f level too high, so the change that the coupling makes there may be far too large.", "Excitons absorb light below this gap: by some tens of meV in a covalent semiconductor, by up to several tenths of an eV in an oxide, and by 1 to 4 eV where molecular ions or separate groups, such as NO₂⁻ or VO₄³⁻, hold them."], "structure": {"cell": {"a": 6.13, "b": 3.493, "c": 6.518, "beta": 104.91}, "sites": [["Lu", "2e", 0.2203, 0.25, 0.3927], ["O", "2e", 0.0437, 0.25, 0.6603], ["O", "2e", 0.6053, 0.25, 0.4069], ["H", "2e", 0.133, 0.25, 0.8064], ["H", "2e", 0.6269, 0.25, 0.2648], ["Cl", "2e", 0.7267, 0.25, 0.9238]], "relaxed_in": "r²SCAN+rVV10", "starting_structure": "a measured one from the Crystallography Open Database"}, "values": {"band_gap_eV": 7.78, "gap_type": "direct", "valence_top_at": "Γ", "conduction_bottom_at": "Γ", "least_direct_gap_eV": 7.78, "numerical_error_eV": 0.25, "quasiparticle_weight_at_valence_top": 0.81, "quasiparticle_weight_at_conduction_bottom": 0.85, "gap_between_the_same_states_in_r²SCAN_eV": 5.36, "gap_between_the_same_states_with_bare_exchange_eV": 14.7, "band_gap_with_spin_orbit_eV": 7.76, "least_direct_gap_with_spin_orbit_eV": 7.76}, "ground_state": {"method": "r²SCAN+rVV10", "program": "dft", "energy_above_hull_meV_per_atom": 0, "band_gap_eV": 5.32, "magnetic_order": "none"}, "notes_on_the_results": {"notes": ["G₀W₀ starts from r²SCAN without rVV10, whose gap on this structure is 5.36 eV.", "On 48 k-points, with the screening and the empty bands cut off at 100 eV, G₀W₀'s gap is an unconverged 7.40 eV between the two states that form the edges with the basis correction, but before the bands mix. Extrapolating the mesh, from 16 and 48 points, changes that by 0.00 eV. The DFT code's own correction for the incomplete basis, taken from two further runs on that finer mesh, one without it and one with it and with the program's own choice of bands and screening cutoff, changes it by +0.43 eV. The self-energy's off-diagonal terms, which let the bands mix, are from one more run on that mesh, and change the gap by −0.05 eV. The numerical error is about ±0.25 eV, mostly from the basis. The basis's share of that error isn't measured for this crystal, but is taken as 40% of the correction, and at least 0.25 eV. That of the mixing isn't estimated, and is left out.", "Leaving out phonons usually makes so wide a gap wider than the real one, but G₀W₀ itself can fall short here, and the two errors then partly cancel: against measured gaps with the phonons' narrowing removed, G₀W₀ from r²SCAN (with an extrapolated basis) was 0.3 eV too narrow in MgO and 0.9 in LiF.", "Where r²SCAN mixes Lu's filled 4f levels into the valence top, the off-diagonal terms can undo part of that and raise the top, though no second code has checked by how much.", "The weights Z, the gaps between the same states and any remark on the bands' order are for the states before they mix.", "The compact f levels of Lu converge very slowly with the basis in GW, so where they form a band edge, the gap rests on the DFT code's correction for that basis, and may be off by a few tenths of an eV. Its accuracy isn't established for Lu, where the error may be larger.", "The quasiparticle equation is linearised, but for the off-diagonal terms' effect, which is the difference between its roots with and without them. The weights Z are from the runs without the basis correction.", "The DFT code gives the quasiparticle levels and their correction for the basis, and our own scripts extrapolate them in k-points and interpolate them onto a denser mesh of k-points."]}, "run_times": {"this_property": ["G₀W₀@r²SCAN quasiparticle energies with their ground state (12 atoms, 16 k-points, 352 bands, 100 eV screening cutoff): 21 s on 4 vCPUs (AMD EPYC).", "G₀W₀@r²SCAN quasiparticle energies with their ground state (12 atoms, 48 k-points, 352 bands, 100 eV screening cutoff): 18 s on 16 vCPUs (Intel Xeon).", "r²SCAN+rVV10 single point with band energies (12 atoms, 72 k-points, bands at 14 k-points): 6 s on 4 vCPUs (AMD EPYC).", "G₀W₀@r²SCAN quasiparticle energies without the basis correction, with their ground state (12 atoms, 48 k-points, 352 bands, 100 eV screening cutoff): 42 s on 4 vCPUs (Intel Xeon).", "G₀W₀@r²SCAN quasiparticle energies with the basis correction, with their ground state (12 atoms, 48 k-points, 254 bands, 100 eV screening cutoff): 41 s on 4 vCPUs (Intel Xeon).", "G₀W₀@r²SCAN quasiparticle energies with the basis correction and off-diagonal terms, with their ground state (12 atoms, 48 k-points, 254 bands, 100 eV screening cutoff): 67 s on 4 vCPUs (Intel Xeon).", "r²SCAN single point, 2 runs (12 atoms): 6 s (72 k-points) and 14 s (294 k-points) on 4 vCPUs (AMD EPYC).", "r²SCAN single point with band energies (12 atoms, 72 k-points, bands at 137 k-points): 8 s on 16 vCPUs (AMD EPYC).", "r²SCAN single point with band energies (12 atoms, 72 k-points, bands at 5 k-points): 5 s on 4 vCPUs (AMD EPYC).", "r²SCAN+SOC single point with band energies (12 atoms, 72 k-points, with a search for the band edges over many further k-points): 8 s on 16 vCPUs (AMD EPYC).", "Together these used 23 vCPU-minutes."]}}